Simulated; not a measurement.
{"film": "amorphous In–Ga–Zn oxide (In:Ga:Zn = 1:3:2)", "defect": "none", "method": "Plane-wave PAW DFT in VASP 6.6.1, with the potentials In_d, Ga_d_GW, Zn, O and H, at 450 eV, in a periodic amorphous cell of about 72 metal atoms, made self-consistent at the one k-point (¼, ¼, ¼). Each run begins with a rough one in PBEsol, which in a charged cell gives a BRMIX warning, as it starts from neutral atoms. Every run is a single point at a structure that r²SCAN relaxed in our DFT code, in a cell that a learned potential had quenched. r²SCAN and LAK are meta-GGAs, and HSE06 is a screened hybrid. A shift is a core electron's binding energy, as XPS sees it, less its element's mean in the perfect cell. An initial-state shift has no hole, and is that of the depth of r²SCAN's 1s level, for the metals too. A shift with the hole comes from the cost in total energy of taking an electron from one atom's O 1s, In 3d, Ga 2p or Zn 2p shell and out of the cell, while the valence electrons relax, without spin, and the atoms and the other core electrons are held. That cost less the 1s level's depth is set against its mean over eight O, or two atoms of that metal, drawn at random from the perfect cell, and the difference is added to the initial-state shift. So a cell's drawn atoms of one element have the same mean shift in every method, and the methods' agreement on the metals is partly by construction. The crystals were relaxed in r²SCAN in VASP, and then run likewise. In, Ga and Zn count as bonded to O within 2.65, 2.35 and 2.5 Å, and to H within 2.45, 2.2 and 2.25, and H to O within 1.3.", "film's_making": "The film is modelled by 8 cubic, periodic and stoichiometric cells of 168 atoms, with no surface and no hydrogen of their own. A learned potential cooled each from a melt, at 10 K/ps from 1,900 to 700 K, at no pressure. r²SCAN relaxed the cells to zero pressure, though a cube keeps a shear stress of about 1 GPa, and aged them: it put a vacancy (neutral, and +2) or a proton at each O, or a hydride beside each metal atom, relaxed, undid that and relaxed again, and kept any form that was over 0.04 eV lower with no O–O or metal–metal bond. A wider search can still find lower ones. A sputtered or ALD film isn't made so, and its structure may differ.", "known_errors": "An initial-state shift can have the wrong sign beside a defect: in our first 450 or so defects, r²SCAN's hole added 0.4 to 1.0 eV at a hydroxyl, and took 0.3 to 1.0 eV from a metal with trapped electrons, 0.2 ± 0.1 from a hydride's metal and 0.1 ± 0.2 from an O beside a vacancy. Beside a charged defect that was alone, with no free carriers, the shifts would be roughly 0.2 eV higher for each positive charge and lower for each negative one, which can be 100% of them, and that isn't added. The few drawn atoms leave the zero of the shifts with a hole unsure by about 0.04 eV, or 8% of a shift of 0.5 eV. In five defects' cells, a cutoff of 600 eV or four k-points moved r²SCAN's shifts by at most 0.01 eV, or 2% of their mean size. Between gases, such shifts were within about 5% of those of PySCF with all electrons, though each metal had only two or three gases. No larger cell was tried, and no second code has repeated a film.", "lab_check": "Against hydroxyls' measured O 1s shifts in eight crystalline hydroxides and oxyhydroxides, r²SCAN's were 14% (0.16 eV) off on average, mostly too small, which passes our bar of 25%. LAK's and HSE06's were 12% off. In amorphous InGaZnO₄, ZnGa₂O₄ and ZnAl₂O₄, seven separations of O 1s from a metal's line, less the same in that metal's own oxide, were 92% (0.23 eV) off in r²SCAN, which misses that bar, though the sources themselves scatter by 0.1 to 0.3 eV. The shifts of metal–metal bonds in GaSe and InSe had the right sign and were 33% too small, but are too few for a test. No shift at a vacancy or a hydride was checked.", "series": "XPS shifts: perfect cells of amorphous In–Ga–Zn oxide (In:Ga:Zn = 1:3:2)", "cell": {"name": "cell 3", "atoms": "In12 Ga36 Zn24 O96", "side_Å": 12.78, "film's_density_g/cm³": 5.48}, "atoms": [{"line": "In 3d of atom 0", "neighbours": "O at 2.09, 2.11, 2.16, 2.16, 2.24 and 2.32 Å; nearest metal Ga at 2.91 Å", "initial-state_shift_in_r²SCAN_eV": -0.22, "shift_with_the_hole_eV": {"r²SCAN": -0.23, "LAK": -0.23, "HSE06": -0.23}}, {"line": "In 3d of atom 1", "neighbours": "O at 2.08, 2.10, 2.11, 2.16, 2.25 and 2.28 Å; nearest metal In at 3.08 Å", "initial-state_shift_in_r²SCAN_eV": -0.52, "shift_with_the_hole_eV": {"r²SCAN": -0.51, "LAK": -0.52, "HSE06": -0.51}}, {"line": "Ga 2p of atom 37", "neighbours": "O at 1.84, 1.88, 1.94, 1.99 and 2.08 Å; nearest metal Ga at 2.84 Å", "initial-state_shift_in_r²SCAN_eV": 0.16, "shift_with_the_hole_eV": {"r²SCAN": 0.14, "LAK": 0.16, "HSE06": 0.15}}, {"line": "Ga 2p of atom 47", "neighbours": "O at 1.80, 1.84, 1.86 and 1.89 Å; nearest metal Ga at 2.84 Å", "initial-state_shift_in_r²SCAN_eV": 0.11, "shift_with_the_hole_eV": {"r²SCAN": 0.13, "LAK": 0.11, "HSE06": 0.12}}, {"line": "Zn 2p of atom 50", "neighbours": "O at 1.98, 2.00, 2.02 and 2.07 Å; nearest metal Ga at 3.03 Å", "initial-state_shift_in_r²SCAN_eV": -0.29, "shift_with_the_hole_eV": {"r²SCAN": -0.2, "LAK": -0.18, "HSE06": -0.22}}, {"line": "Zn 2p of atom 52", "neighbours": "O at 1.92, 1.95, 1.98 and 2.02 Å; nearest metal Zn at 2.88 Å", "initial-state_shift_in_r²SCAN_eV": 0.04, "shift_with_the_hole_eV": {"r²SCAN": -0.05, "LAK": -0.07, "HSE06": -0.03}}, {"line": "O 1s of atom 81", "neighbours_(and_how_many_O_each_metal_has)": "Ga at 1.83 Å (4 O), Ga at 1.87 Å (4 O), In at 2.30 Å (6 O)", "initial-state_shift_in_r²SCAN_eV": 0.0, "shift_with_the_hole_eV": {"r²SCAN": 0.08, "LAK": 0.1, "HSE06": 0.09}}, {"line": "O 1s of atom 109", "neighbours_(and_how_many_O_each_metal_has)": "Ga at 1.84 Å (4 O), Ga at 1.86 Å (5 O), Zn at 1.91 Å (5 O)", "initial-state_shift_in_r²SCAN_eV": -0.22, "shift_with_the_hole_eV": {"r²SCAN": 0.07, "LAK": 0.06, "HSE06": 0.07}}, {"line": "O 1s of atom 110", "neighbours_(and_how_many_O_each_metal_has)": "Ga at 1.88 Å (5 O), In at 2.10 Å (5 O), In at 2.18 Å (6 O)", "initial-state_shift_in_r²SCAN_eV": -0.02, "shift_with_the_hole_eV": {"r²SCAN": -0.13, "LAK": -0.13, "HSE06": -0.11}}, {"line": "O 1s of atom 112", "neighbours_(and_how_many_O_each_metal_has)": "Ga at 1.95 Å (5 O), Zn at 1.96 Å (4 O), Zn at 2.00 Å (4 O), In at 2.20 Å (5 O)", "initial-state_shift_in_r²SCAN_eV": 0.08, "shift_with_the_hole_eV": {"r²SCAN": 0.06, "LAK": 0.04, "HSE06": 0.05}}, {"line": "O 1s of atom 126", "neighbours_(and_how_many_O_each_metal_has)": "Zn at 1.96 Å (5 O), Zn at 2.05 Å (5 O), Zn at 2.05 Å (5 O), In at 2.11 Å (6 O)", "initial-state_shift_in_r²SCAN_eV": -0.28, "shift_with_the_hole_eV": {"r²SCAN": -0.44, "LAK": -0.47, "HSE06": -0.46}}, {"line": "O 1s of atom 136", "neighbours_(and_how_many_O_each_metal_has)": "Ga at 1.89 Å (4 O), Ga at 2.08 Å (5 O), Zn at 2.09 Å (4 O), Zn at 2.12 Å (5 O)", "initial-state_shift_in_r²SCAN_eV": 0.18, "shift_with_the_hole_eV": {"r²SCAN": 0.15, "LAK": 0.16, "HSE06": 0.15}}, {"line": "O 1s of atom 138", "neighbours_(and_how_many_O_each_metal_has)": "Ga at 1.83 Å (4 O), Ga at 1.84 Å (4 O)", "initial-state_shift_in_r²SCAN_eV": -0.43, "shift_with_the_hole_eV": {"r²SCAN": -0.36, "LAK": -0.34, "HSE06": -0.36}}, {"line": "O 1s of atom 161", "neighbours_(and_how_many_O_each_metal_has)": "Ga at 1.88 Å (4 O), Ga at 2.02 Å (5 O), In at 2.17 Å (6 O)", "initial-state_shift_in_r²SCAN_eV": -0.17, "shift_with_the_hole_eV": {"r²SCAN": -0.29, "LAK": -0.28, "HSE06": -0.29}}], "initial-state_shifts_of_all_its_atoms_in_r²SCAN_eV": {"In": {"atoms": 12, "standard_deviation": 0.23, "least": -0.52, "most": 0.32, "mean_by_neighbours,_where_three_or_more_have_them": {"the 6 with 5 O": 0.17, "the 6 with 6 O": -0.17}}, "Ga": {"atoms": 36, "standard_deviation": 0.24, "least": -0.53, "most": 0.44, "mean_by_neighbours,_where_three_or_more_have_them": {"the 22 with 4 O": 0.03, "the 14 with 5 O": -0.05}}, "Zn": {"atoms": 24, "standard_deviation": 0.33, "least": -0.68, "most": 0.72, "mean_by_neighbours,_where_three_or_more_have_them": {"the 15 with 4 O": -0.01, "the 7 with 5 O": -0.15}}, "O": {"atoms": 96, "standard_deviation": 0.34, "least": -0.83, "most": 0.83, "mean_by_neighbours,_where_three_or_more_have_them": {"the 17 with Ga2Zn": -0.01, "the 7 with Ga2Zn2": 0.27, "the 7 with Ga3": 0.01, "the 4 with Ga3Zn": 0.34, "the 8 with GaZn2": -0.26, "the 4 with In2Ga": -0.09, "the 5 with In2GaZn": 0.09, "the 10 with InGa2": -0.05, "the 7 with InGa2Zn": 0.22, "the 11 with InGaZn": -0.21, "the 4 with InGaZn2": 0.38}}}, "mean_binding_energy_of_O_1s_less_a_metal_line's,_less_the_same_in_its_crystalline_oxide_eV": {"In 3d, against In₂O₃": {"r²SCAN": 0.05, "LAK": 0.04, "HSE06": 0.04}, "Ga 2p, against β-Ga₂O₃": {"r²SCAN": -0.27, "LAK": -0.27, "HSE06": -0.28}, "Zn 2p, against ZnO": {"r²SCAN": -0.33, "LAK": -0.32, "HSE06": -0.31}}, "mean_seconds_for_one_hole_on_16_vCPUs,_with_the_last_two_starting_from_r²SCAN's_orbitals": {"the start in PBEsol": 275, "r²SCAN": 498, "LAK": 477, "HSE06": 3025}, "run_times": ["r²SCAN ground state, with core levels and field gradients, in VASP (168 atoms): 757 s on 16 vCPUs (AMD EPYC).", "single points with a core hole in r²SCAN, then LAK, then HSE06, in VASP, 14 runs (168 atoms): 2,213 to 6,840 s each on 16 vCPUs (AMD EPYC, Intel Xeon).", "LAK ground state, with core levels and field gradients, in VASP (168 atoms): 956 s on 16 vCPUs (AMD EPYC).", "HSE06 ground state, with core levels and field gradients, in VASP (168 atoms): 2,583 s on 16 vCPUs (Intel Xeon)."]}